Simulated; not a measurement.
{"series": "Guests put into the same voids of amorphous Ru₅₀Ta₅₀, in which only the guest changes", "guest": "Ag", "host": "amorphous Ru₅₀Ta₅₀", "what": "One extra Ag atom, put in turn into each cell's roomiest void and the roomiest that lies 4.5 Å or more from that, and the lowest way that was found out of the place in which it comes to rest. That can be the site of a host atom, which it has pushed away. These are single hops, often uphill or with neighbours moving too, and not a path across the film.", "method": "Plane-wave PAW DFT in our DFT code, in neutral cells at the host's own lattice, with a Gaussian smearing of 0.1 eV and no vibrational terms. r²SCAN relaxed the atoms to about 0.025 eV/Å, and ran climbing-image elastic bands to 0.06, at the one k-point (¼, ¼, ¼) and without the program's default test that a top has only one unstable direction. Its energies are single points with a search for lower electronic states, on a shifted 2×2×2 mesh, with a smooth cutoff centred on 510 eV, and are extrapolated to no smearing. PBEsol and RPBE have the same structures, scaled to the host's volume in that functional, with no relaxation or search of their own, so a very low barrier can come out negative. They start from r²SCAN's state, or for a foreign guest from V to Ni afresh, with a moment on it.", "search": "The learned potential PET-MAD-S 1.6 let the guest fall, up to six times, to any lower state that it found within 2 Å or behind a barrier under 0.3 eV. It then pulled it in up to 16 directions until it rested in a well 2 Å or more away, and relaxed up to six of those paths. r²SCAN ran up to four of the lowest. From r²SCAN's start, another learned potential then made bands to up to 32 points around the guest, and r²SCAN ran up to three of the lowest. Where r²SCAN met a lower start, both searches proposed again from there, for up to six rounds in all. r²SCAN's lowest band from the last start that moves the guest 1.8 Å or more is given, with any that ends in a well preferred. In 1 of the voids a like guest's result pointed to a much lower path or site, so its path, or its whole structure with this guest in its place, was tried too, with more rounds from any lower start. ", "definitions": "The solution energy is the cell's with the guest, less the host's and that of an atom of the guest's element. Where the host relaxed to a lower state once the guest was taken out, that state is the reference (host_settled_by_eV). The barrier is the path's top over its start, and the top over the element is the sum of those two. Any settling of the glass along the path counts in its top and end. An element's reference is its crystal, relaxed in each functional: face-centred cubic Ag. A rate is (kT/h) exp(−barrier/kT), with that prefactor assumed, for a guest that is already at the start. It ignores the hop back, and so is no rate of diffusion. Neighbours lie within 0.45 Å of the sum of the two covalent radii. Charges and volumes are Bader's, and are null where the program warned of unstable basins at or beside the guest, and for Be, whose charges proved erratic. Moments are Hirshfeld's, and in a host that is otherwise no magnet a small one on the cell alone may be an artefact. atoms_near lists those within 3.6 Å of the guest, by their x, y and z from it in Å. band is at the one k-point, and gives each image's distance of the guest from its start in Å, and its energy in eV. Of the other bands, an unfinished one was usually stopped as too high, so its top is no saddle, and one to no well ends under 0.05 eV below its top. band's_warnings are the program's own codes. estimated_change_at_a_relaxed_volume_eV comes from the pressures and the bulk modulus, and isn't included in any value.", "lab_check": "This missed its check. In 16 scored cases in glasses of metals alone, the main method's mean barrier was on average 48% from the measured activation energy of diffusion (Hahn et al., 1987; Dörner and Mehrer, 1991; Sharma et al., 1994; Faupel et al., 2003; Rigoni et al., 2024), and too low in all, where our mark was 20%. So these single hops' barriers and rates shouldn't be taken for those of long-range diffusion. Changes between guests in one glass were off by a mean of 0.18 eV, or 65% of their measured size, and 8 of the 8 over 0.3 eV had the right sign. Ag's mean barrier in CuZr was 32% over a doubtful measurement that we had set aside beforehand. No solution energy was checked.", "known_errors": "Sites differ, so in nitrides and carbides a case's mean solution energy has a standard error of about 0.24 eV (34% of its typical size), and its mean barrier one of 0.23 eV (18%). In other hosts those are 0.16 eV (26%) and 0.18 eV (16%). A missed path leaves a barrier too high, and a missed site leaves a solution energy too high and usually its barrier too low. A settling of the glass that no run exposed counts as binding, and leaves a solution energy too low. The later rounds of the search lowered the first round's top by over 0.1 eV in 161 of 791 voids. In 5% of hops the motion across the top is chiefly the host's, so the barrier of the guest's own step may differ. In 15 cases, a search twice as hard from another seed moved 90 solution energies by a mean of 0.24 eV (31% of their mean size): 22 down and 14 up by over 0.1 eV, and at worst by 2.0. It moved 88 barriers by a mean of 0.29 eV (22% of their mean size): 22 down and 24 up by over 0.1 eV, and at worst by 2.5. It moved those 15 cases' mean barriers by a mean of 0.16 eV (12% of their mean size). Going from the one k-point to the mesh moved 1309 barriers of voids and vacancies by a mean of 0.05 eV (5% of their mean size), and a 3×3×3 mesh then moved 16 voids' barriers by a mean of 0.02 eV (1% of their mean size). VASP's r²SCAN, on the same structures, differed from 23 barriers by a mean of 0.005 eV (0.5% of their mean size). The test of a top's order left 13 voids' barriers unchanged, 12 of them in metallic glasses. Three more, in trial cells of nitrides, gave no comparison, as the repeat found a lower start. No larger cell was tried.", "the_host": {"cells": "3 periodic cells with no surface, chosen from four or five for a low energy and no strong Bragg peak, though so small a cell can be partly ordered or demixed. Learned potentials quenched them from the melt (NEP89, under 1 GPa, at about 9 K/ps; PET-MAD-S 1.6 at about 60 and 70 K/ps). The learned PET-MAD-S 1.6 annealed each briefly and kept whichever of 550 or more local disturbances, swaps of unlike atoms among them, lowered it, and r²SCAN relaxed it to about zero stress. Such a glass can still settle further, and a deposited film can be more porous, less pure or crystalline.", "atoms_in_a_cell": {"Ru": 50, "Ta": 50}, "in_r²SCAN_without_spin": {"density_g_cm3": 14.5, "one_cell's_rough_bulk_modulus_GPa": 250, "states_at_the_Fermi_level_per_eV_and_atom": 0.72, "mean_Bader_charges_e": {"Ru": -1.0, "Ta": 1.0}}}, "over_the_voids": {"solution_energy_eV": {"count": 6, "mean": {"r²SCAN": 1.57, "PBEsol": 1.37, "RPBE": 1.49}, "r²SCAN's_range": [0.42, 2.32], "r²SCAN's_standard_error": 0.28, "methods'_agreement_beyond_0.05_eV": {"on_each_member's_sign": {"agree": 6, "disagree": 0}, "on_each_pair's_order": {"agree": 13, "disagree": 1, "too_close_to_tell": 1}}}, "barrier_eV": {"count": 6, "mean": {"r²SCAN": 1.22, "PBEsol": 1.25, "RPBE": 1.14}, "r²SCAN's_range": [0.41, 2.53], "r²SCAN's_standard_error": 0.3, "methods'_agreement_beyond_0.05_eV": {"on_each_member's_sign": {"agree": 6, "disagree": 0}, "on_each_pair's_order": {"agree": 14, "disagree": 0, "too_close_to_tell": 1}}}, "top_over_the_element_eV": {"count": 6, "mean": {"r²SCAN": 2.79, "PBEsol": 2.63, "RPBE": 2.63}, "r²SCAN's_range": [2.31, 3.59], "r²SCAN's_standard_error": 0.18, "methods'_agreement_beyond_0.05_eV": {"on_each_member's_sign": {"agree": 6, "disagree": 0}, "on_each_pair's_order": {"agree": 14, "disagree": 0, "too_close_to_tell": 1}}}}, "voids": [{"cell": 1, "solution_energy_eV": {"r²SCAN": 1.36, "PBEsol": 1.2, "RPBE": 1.34}, "barrier_eV": {"r²SCAN": 1.21, "PBEsol": 1.2, "RPBE": 1.1}, "top_over_the_element_eV": {"r²SCAN": 2.57, "PBEsol": 2.4, "RPBE": 2.43}, "end_over_start_eV": {"r²SCAN": 1.16, "PBEsol": 1.18, "RPBE": 1.1}, "log10_of_the_hop's_rate_per_s": {"100 °C": {"r²SCAN": -3.4, "PBEsol": -3.3, "RPBE": -1.9, "spread": 1.5}, "400 °C": {"r²SCAN": 4.1, "PBEsol": 4.1, "RPBE": 4.9, "spread": 0.8}}, "in_r²SCAN": {"start's_distance_from_the_void_Å": 1.0, "at_the_start": {"neighbours": {"Ru": {"count": 6, "shortest_Å": 2.54, "mean_Å": 2.73}, "Ta": {"count": 5, "shortest_Å": 2.54, "mean_Å": 2.82}}, "charge_e": -0.61, "volume_Å³": 15.9, "moment_μB": 0.0, "atoms_near": "Ru 1.69 -1.79 0.63; Ta -0.93 1.73 -1.62; Ru -2.44 -1.10 0.30; Ru 1.42 0.44 2.27; Ta -0.53 -1.35 2.32; Ru -0.90 -1.29 -2.25; Ta 0.50 2.55 0.93; Ru -1.41 1.18 2.14; Ta 1.43 -0.24 -2.44; Ru 2.49 1.31 -0.69; Ta -0.62 -3.13 -0.13"}, "host_atoms_displaced_over_1_Å_at_the_start": {"Ta": 1}, "rise_in_the_cell's_pressure_on_insertion_GPa": 2.64, "estimated_change_at_a_relaxed_volume_eV": {"solution_energy": -0.13, "barrier": -0.05}, "at_the_top": {"neighbours": {"Ru": {"count": 5, "shortest_Å": 2.57, "mean_Å": 2.87}, "Ta": {"count": 6, "shortest_Å": 2.58, "mean_Å": 2.85}}, "charge_e": -0.62, "volume_Å³": 17.3, "moment_μB": 0.0, "atoms_near": "Ru 0.90 0.22 2.39; Ta -2.41 0.71 -0.57; Ru -0.67 -2.49 -0.42; Ta 1.26 0.31 -2.30; Ta 2.33 1.48 0.24; Ru -1.72 1.15 2.10; Ta 1.18 -2.31 1.50; Ru -1.30 -0.70 -2.61; Ta -0.43 2.97 0.59; Ta -1.74 -1.56 1.98; Ru -0.75 2.20 -2.23; Ru 3.24 -0.66 1.37"}, "moving_most_across_the_top": "Ta, 2.6 Å from the guest", "at_the_end": {"neighbours": {"Ru": {"count": 5, "shortest_Å": 2.52, "mean_Å": 2.86}, "Ta": {"count": 6, "shortest_Å": 2.54, "mean_Å": 2.8}}, "charge_e": -0.75, "volume_Å³": 17.0, "moment_μB": 0.0}, "jump_Å": 2.35, "neighbours_left_behind": 6, "other_atoms_that_moved_over_1_Å": ["Ru 1.2"], "band": [[0.0, 0.0], [0.1, 0.14], [0.2, 0.15], [0.3, 0.16], [0.6, 0.52], [1.2, 1.08], [1.6, 1.18], [2.0, 1.17], [2.1, 1.24], [2.3, 1.2], [2.4, 1.13]], "other_bands'_tops_eV": ["2.03", "3.39", "2.65 (unfinished)", "3.01 (unfinished)", "3.72 (unfinished)"], "moved_with_spin": false, "rise_in_the_cell's_pressure_from_start_to_top_GPa": 0.48}}, {"cell": 1, "solution_energy_eV": {"r²SCAN": 2.23, "PBEsol": 2.08, "RPBE": 2.13}, "barrier_eV": {"r²SCAN": 1.36, "PBEsol": 1.34, "RPBE": 1.26}, "top_over_the_element_eV": {"r²SCAN": 3.59, "PBEsol": 3.42, "RPBE": 3.38}, "end_over_start_eV": {"r²SCAN": -0.8, "PBEsol": -0.95, "RPBE": -0.72}, "log10_of_the_hop's_rate_per_s": {"100 °C": {"r²SCAN": -5.5, "PBEsol": -5.1, "RPBE": -4.1, "spread": 1.4}, "400 °C": {"r²SCAN": 3.0, "PBEsol": 3.2, "RPBE": 3.7, "spread": 0.7}}, "in_r²SCAN": {"start's_distance_from_the_void_Å": 1.1, "at_the_start": {"neighbours": {"Ru": {"count": 5, "shortest_Å": 2.63, "mean_Å": 2.9}, "Ta": {"count": 6, "shortest_Å": 2.55, "mean_Å": 2.87}}, "charge_e": -0.61, "volume_Å³": 17.2, "moment_μB": 0.0, "atoms_near": "Ta 2.23 -0.87 0.87; Ta -2.45 0.29 0.92; Ru -0.73 -1.11 -2.27; Ru -0.84 2.52 0.45; Ta 0.85 1.10 -2.37; Ru -0.60 -0.52 2.78; Ta 0.27 -2.93 -0.64; Ta 1.85 2.41 0.42; Ru -1.88 -2.41 0.63; Ru 2.08 -1.44 -1.92; Ta -2.17 1.62 -1.76; Ru 0.81 -2.75 1.99"}, "host_atoms_displaced_over_1_Å_at_the_start": {"Ru": 2, "Ta": 1}, "rise_in_the_cell's_pressure_on_insertion_GPa": 3.1, "estimated_change_at_a_relaxed_volume_eV": {"solution_energy": -0.19, "barrier": -0.05}, "at_the_top": {"neighbours": {"Ru": {"count": 5, "shortest_Å": 2.61, "mean_Å": 2.82}, "Ta": {"count": 6, "shortest_Å": 2.79, "mean_Å": 2.98}}, "charge_e": -0.52, "volume_Å³": 17.7, "moment_μB": 0.0, "atoms_near": "Ru -1.41 -1.99 -0.94; Ru -1.40 1.56 1.73; Ta 1.34 1.72 1.74; Ta 1.21 -1.57 1.99; Ta 0.53 0.92 -2.62; Ru -0.81 2.51 -1.23; Ru 2.04 1.97 -0.68; Ru 1.48 -2.40 -0.77; Ta 2.92 -0.44 -0.01; Ta -2.80 0.75 -0.59; Ru -1.82 0.24 -2.99; Ta -2.87 -0.65 1.99; Ru 2.46 -0.36 -2.59"}, "moving_most_across_the_top": "Ta, 2.8 Å from the guest", "at_the_end": {"neighbours": {"Ru": {"count": 7, "shortest_Å": 2.61, "mean_Å": 2.74}, "Ta": {"count": 6, "shortest_Å": 2.82, "mean_Å": 2.95}}, "charge_e": -0.47, "volume_Å³": 15.6, "moment_μB": 0.0}, "jump_Å": 2.3, "neighbours_left_behind": 4, "other_atoms_that_moved_over_1_Å": ["Ta 2.4", "Ta 1.4", "Ru 1.3", "Ru 1.2", "Ru 1.2", "Ta 1.0"], "band": [[0.0, 0.0], [0.6, 0.34], [1.2, 1.07], [1.6, 1.32], [1.9, 1.23], [2.1, 1.02], [2.1, 0.36], [2.2, 0.0], [2.3, -0.29], [2.3, -0.79], [2.3, -0.68]], "band's_warnings": ["neb_end_point"], "other_bands'_tops_eV": ["1.74", "1.69 (unfinished)", "2.11 (unfinished)", "2.29 (unfinished)", "2.43 (unfinished)"], "moved_with_spin": false, "rise_in_the_cell's_pressure_from_start_to_top_GPa": 0.4}}, {"cell": 2, "took_the_site_of_a_host_atom": "Ta", "solution_energy_eV": {"r²SCAN": 0.42, "PBEsol": 0.42, "RPBE": 0.5}, "barrier_eV": {"r²SCAN": 2.53, "PBEsol": 2.38, "RPBE": 2.24}, "top_over_the_element_eV": {"r²SCAN": 2.95, "PBEsol": 2.8, "RPBE": 2.74}, "end_over_start_eV": {"r²SCAN": 0.19, "PBEsol": 0.2, "RPBE": 0.17}, "log10_of_the_hop's_rate_per_s": {"100 °C": {"r²SCAN": -21.3, "PBEsol": -19.3, "RPBE": -17.4, "spread": 3.9}, "400 °C": {"r²SCAN": -5.8, "PBEsol": -4.7, "RPBE": -3.6, "spread": 2.2}}, "in_r²SCAN": {"start's_distance_from_the_void_Å": 1.9, "at_the_start": {"neighbours": {"Ru": {"count": 5, "shortest_Å": 2.72, "mean_Å": 2.9}, "Ta": {"count": 7, "shortest_Å": 2.76, "mean_Å": 3.03}}, "charge_e": -0.45, "volume_Å³": 17.8, "moment_μB": 0.0, "atoms_near": "Ru -1.30 0.92 2.21; Ta 0.98 -0.98 -2.39; Ta -2.78 -0.13 0.35; Ru 2.47 -1.33 0.16; Ta 2.50 1.27 -0.81; Ru -0.53 1.07 -2.68; Ru 0.86 2.48 1.33; Ta -0.79 -1.64 2.47; Ru -1.60 -1.65 -2.08; Ta 0.38 -3.16 -0.25; Ta 0.28 3.00 -1.10; Ta 1.59 0.41 2.84; Ru -2.32 2.25 -0.94; Ru -2.06 -2.66 0.44"}, "host_atoms_displaced_over_1_Å_at_the_start": {"Ru": 1, "Ta": 2}, "rise_in_the_cell's_pressure_on_insertion_GPa": 2.68, "estimated_change_at_a_relaxed_volume_eV": {"solution_energy": -0.16, "barrier": -0.12}, "at_the_top": {"neighbours": {"Ru": {"count": 4, "shortest_Å": 2.59, "mean_Å": 2.99}, "Ta": {"count": 8, "shortest_Å": 2.6, "mean_Å": 3.16}}, "charge_e": -0.49, "volume_Å³": 19.4, "moment_μB": 0.0, "atoms_near": "Ru 1.66 1.96 0.30; Ta -2.06 -0.93 -1.29; Ta -0.09 -2.42 1.41; Ta 2.19 -0.25 1.79; Ru -0.76 2.88 0.05; Ta 0.79 2.18 -2.20; Ru -1.81 1.56 -2.13; Ru -0.93 -0.23 3.06; Ta 1.22 -1.41 -2.68; Ta -1.92 1.98 2.15; Ru 2.83 -1.97 -0.67; Ru 0.53 1.96 2.89; Ta -2.70 -1.40 1.81; Ta 3.11 0.64 -1.62"}, "moving_most_across_the_top": "the guest", "at_the_end": {"neighbours": {"Ru": {"count": 7, "shortest_Å": 2.69, "mean_Å": 2.88}, "Ta": {"count": 6, "shortest_Å": 2.79, "mean_Å": 3.02}}, "charge_e": -0.44, "volume_Å³": 16.8, "moment_μB": 0.0}, "jump_Å": 2.94, "neighbours_left_behind": 8, "other_atoms_that_moved_over_1_Å": ["Ta 2.7"], "band": [[0.0, 0.0], [0.1, 0.52], [0.1, 1.87], [0.4, 1.79], [1.5, 2.49], [2.4, 1.77], [2.5, 1.96], [2.9, 2.02], [3.0, 1.82], [3.0, 0.61], [2.9, 0.22]], "other_bands'_tops_eV": ["2.49"], "moved_with_spin": false, "rise_in_the_cell's_pressure_from_start_to_top_GPa": 0.9}}, {"cell": 2, "took_the_site_of_a_host_atom": "Ta", "solution_energy_eV": {"r²SCAN": 2.32, "PBEsol": 1.96, "RPBE": 2.15}, "barrier_eV": {"r²SCAN": 0.41, "PBEsol": 0.58, "RPBE": 0.46}, "top_over_the_element_eV": {"r²SCAN": 2.73, "PBEsol": 2.55, "RPBE": 2.61}, "end_over_start_eV": {"r²SCAN": -0.03, "PBEsol": 0.18, "RPBE": 0.03}, "log10_of_the_hop's_rate_per_s": {"100 °C": {"r²SCAN": 7.4, "PBEsol": 5.0, "RPBE": 6.6, "spread": 2.4}, "400 °C": {"r²SCAN": 10.1, "PBEsol": 8.8, "RPBE": 9.7, "spread": 1.3}}, "in_r²SCAN": {"start's_distance_from_the_void_Å": 1.3, "at_the_start": {"neighbours": {"Ru": {"count": 5, "shortest_Å": 2.71, "mean_Å": 2.81}, "Ta": {"count": 7, "shortest_Å": 2.64, "mean_Å": 2.9}}, "charge_e": -0.65, "volume_Å³": 16.7, "moment_μB": 0.0, "atoms_near": "Ta -0.49 -1.87 1.80; Ta -2.12 0.38 -1.56; Ru 0.10 2.05 -1.76; Ru 2.25 0.34 1.53; Ru 0.19 -2.49 -1.21; Ta 2.40 0.64 -1.34; Ru -1.74 2.21 0.50; Ta 1.24 2.52 0.71; Ru -2.33 -1.80 -0.11; Ta -1.06 0.67 2.67; Ta 2.20 -2.03 0.64; Ta 0.45 -0.76 -3.17"}, "host_atoms_displaced_over_1_Å_at_the_start": {"Ru": 1, "Ta": 1}, "rise_in_the_cell's_pressure_on_insertion_GPa": 2.72, "estimated_change_at_a_relaxed_volume_eV": {"solution_energy": -0.16, "barrier": -0.02}, "at_the_top": {"neighbours": {"Ru": {"count": 5, "shortest_Å": 2.55, "mean_Å": 2.78}, "Ta": {"count": 6, "shortest_Å": 2.52, "mean_Å": 2.79}}, "charge_e": -0.8, "volume_Å³": 16.2, "moment_μB": 0.0, "atoms_near": "Ta -1.28 -1.07 1.89; Ru -0.54 2.19 -1.20; Ru -0.68 -2.46 -0.60; Ta 2.09 1.18 -1.07; Ru 1.60 -0.25 2.10; Ta -0.35 -0.71 -2.60; Ru 2.21 -1.49 -0.64; Ta 0.44 2.39 1.41; Ta -2.74 0.15 -0.61; Ta 1.02 -2.87 1.18; Ru -2.41 2.01 1.18"}, "moving_most_across_the_top": "Ta, 2.6 Å from the guest", "at_the_end": {"neighbours": {"Ru": {"count": 7, "shortest_Å": 2.59, "mean_Å": 2.9}, "Ta": {"count": 6, "shortest_Å": 2.65, "mean_Å": 2.99}}, "charge_e": -0.44, "volume_Å³": 16.8, "moment_μB": 0.0}, "jump_Å": 2.22, "neighbours_left_behind": 4, "other_atoms_that_moved_over_1_Å": ["Ta 1.8", "Ta 1.8", "Ru 1.1"], "band": [[0.0, 0.0], [0.2, 0.04], [0.3, 0.24], [0.2, 0.22], [0.2, 0.09], [0.5, 0.2], [1.1, 0.21], [1.1, 0.31], [1.5, 0.17], [2.1, 0.01], [2.2, -0.09]], "other_bands'_tops_eV": ["0.52", "0.53 (unfinished)", "2.02 (unfinished)", "0.81 (unfinished)"], "moved_with_spin": false, "rise_in_the_cell's_pressure_from_start_to_top_GPa": 0.2}}, {"cell": 3, "solution_energy_eV": {"r²SCAN": 1.45, "PBEsol": 1.25, "RPBE": 1.36}, "barrier_eV": {"r²SCAN": 1.14, "PBEsol": 1.16, "RPBE": 1.06}, "top_over_the_element_eV": {"r²SCAN": 2.59, "PBEsol": 2.41, "RPBE": 2.42}, "end_over_start_eV": {"r²SCAN": 0.64, "PBEsol": 0.68, "RPBE": 0.62}, "log10_of_the_hop's_rate_per_s": {"100 °C": {"r²SCAN": -2.5, "PBEsol": -2.8, "RPBE": -1.5, "spread": 1.3}, "400 °C": {"r²SCAN": 4.6, "PBEsol": 4.4, "RPBE": 5.2, "spread": 0.8}}, "in_r²SCAN": {"start's_distance_from_the_void_Å": 3.1, "at_the_start": {"neighbours": {"Ru": {"count": 4, "shortest_Å": 2.69, "mean_Å": 2.96}, "Ta": {"count": 7, "shortest_Å": 2.66, "mean_Å": 2.85}}, "charge_e": -0.76, "volume_Å³": 17.9, "moment_μB": 0.0, "atoms_near": "Ta 0.48 -0.09 2.61; Ru 0.06 1.02 -2.49; Ta 1.87 -0.80 -1.80; Ta -1.43 -2.05 1.06; Ru -1.36 2.07 1.34; Ta -2.48 0.94 -0.97; Ta -1.45 -1.68 -1.96; Ta 2.82 0.62 0.89; Ru 1.92 -2.15 0.97; Ta 1.01 2.86 -0.30; Ru 0.74 -3.00 -1.11; Ru 1.41 2.36 2.26"}, "host_atoms_displaced_over_1_Å_at_the_start": {"Ru": 1, "Ta": 1}, "rise_in_the_cell's_pressure_on_insertion_GPa": 2.4, "estimated_change_at_a_relaxed_volume_eV": {"solution_energy": -0.11, "barrier": -0.09}, "at_the_top": {"neighbours": {"Ru": {"count": 4, "shortest_Å": 2.7, "mean_Å": 2.89}, "Ta": {"count": 8, "shortest_Å": 2.5, "mean_Å": 2.96}}, "charge_e": -0.78, "volume_Å³": 17.4, "moment_μB": 0.0, "atoms_near": "Ta -1.16 1.60 -1.53; Ta 0.88 -2.30 0.55; Ru 0.34 2.43 1.13; Ta 2.19 0.11 1.63; Ru -2.30 1.26 0.97; Ta 0.28 -1.42 -2.40; Ta -0.59 0.40 2.73; Ru -1.66 -2.22 -0.83; Ru 1.55 1.13 -2.52; Ta 3.02 -0.62 -1.27; Ta -3.32 -0.42 -0.73; Ta -2.51 -1.66 1.89"}, "moving_most_across_the_top": "the guest", "at_the_end": {"neighbours": {"Ru": {"count": 3, "shortest_Å": 2.66, "mean_Å": 2.76}, "Ta": {"count": 8, "shortest_Å": 2.51, "mean_Å": 2.85}}, "volume_Å³": 17.2, "moment_μB": 0.0}, "jump_Å": 2.52, "neighbours_left_behind": 6, "other_atoms_that_moved_over_1_Å": ["Ta 1.1"], "band": [[0.0, 0.0], [0.1, 0.12], [0.2, 0.24], [0.3, 0.49], [0.4, 0.45], [0.8, 0.71], [1.3, 1.0], [1.8, 1.14], [2.2, 0.94], [2.5, 0.65]], "other_bands'_tops_eV": ["1.22", "2.65", "1.27 (unfinished)", "2.18 (unfinished)"], "moved_with_spin": false, "rise_in_the_cell's_pressure_from_start_to_top_GPa": 0.78}}, {"cell": 3, "took_the_site_of_a_host_atom": "Ru", "doubts": ["Some of these results are doubtful; see the notes after them."], "solution_energy_eV": {"r²SCAN": 1.62, "PBEsol": 1.32, "RPBE": 1.49}, "barrier_eV": {"r²SCAN": 0.69, "PBEsol": 0.85, "RPBE": 0.7}, "top_over_the_element_eV": {"r²SCAN": 2.31, "PBEsol": 2.17, "RPBE": 2.19}, "end_over_start_eV": {"r²SCAN": 0.66, "PBEsol": 0.77, "RPBE": 0.69}, "log10_of_the_hop's_rate_per_s": {"100 °C": {"r²SCAN": 3.6, "PBEsol": 1.4, "RPBE": 3.5, "spread": 2.2}, "400 °C": {"r²SCAN": 8.0, "PBEsol": 6.8, "RPBE": 7.9, "spread": 1.2}}, "in_r²SCAN": {"start's_distance_from_the_void_Å": 1.6, "at_the_start": {"neighbours": {"Ru": {"count": 6, "shortest_Å": 2.64, "mean_Å": 2.84}, "Ta": {"count": 5, "shortest_Å": 2.58, "mean_Å": 2.81}}, "charge_e": -0.53, "volume_Å³": 16.4, "moment_μB": 0.0, "atoms_near": "Ta -0.68 -2.27 1.02; Ru -2.59 -0.06 0.53; Ru 2.57 0.63 0.02; Ru 0.87 2.12 -1.40; Ta 0.25 2.18 1.60; Ta 1.75 -0.67 -2.07; Ru -0.81 -1.96 -1.88; Ta -1.64 2.39 -0.66; Ta -0.92 0.61 -2.80; Ru 1.88 -1.26 1.99; Ru -1.21 0.33 2.99; Ru 1.21 -3.14 -0.58"}, "host_atoms_displaced_over_1_Å_at_the_start": {"Ru": 1, "Ta": 1}, "rise_in_the_cell's_pressure_on_insertion_GPa": 2.33, "estimated_change_at_a_relaxed_volume_eV": {"solution_energy": -0.11, "barrier": -0.07}, "at_the_top": {"neighbours": {"Ru": {"count": 5, "shortest_Å": 2.5, "mean_Å": 2.73}, "Ta": {"count": 5, "shortest_Å": 2.55, "mean_Å": 2.85}}, "charge_e": -0.56, "volume_Å³": 16.5, "moment_μB": 0.0, "atoms_near": "Ru 1.90 -1.50 0.62; Ta -0.27 2.52 -0.30; Ru -1.41 1.02 1.90; Ta -0.67 -2.27 -1.06; Ru -1.90 0.00 -1.88; Ru 2.10 0.46 -1.65; Ta 0.57 -0.33 2.74; Ta -3.02 -0.77 0.23; Ta 2.56 1.64 0.82; Ru -0.58 -2.73 1.54; Ru -2.93 2.08 0.02"}, "moving_most_across_the_top": "the guest", "at_the_end": {"neighbours": {"Ru": {"count": 5, "shortest_Å": 2.52, "mean_Å": 2.67}, "Ta": {"count": 6, "shortest_Å": 2.61, "mean_Å": 2.88}}, "charge_e": -0.64, "volume_Å³": 15.8, "moment_μB": 0.0}, "jump_Å": 2.11, "neighbours_left_behind": 5, "other_atoms_that_moved_over_1_Å": ["Ru 2.0", "Ta 1.4", "Ru 1.3"], "band": [[0.0, 0.0], [0.1, 0.13], [0.4, 0.29], [0.8, 0.4], [1.1, 0.56], [1.5, 0.79], [1.8], [1.9, 0.85], [2.0, 0.82], [2.1, 0.82]], "other_bands'_tops_eV": ["1.25 (unfinished)", "2.27 (unfinished)", "2.62 (unfinished)"], "moved_with_spin": false, "rise_in_the_cell's_pressure_from_start_to_top_GPa": 0.63}, "notes_on_the_results": {"doubts": ["The end lies under 0.05 eV below the top, on the band or in the single points, so the guest may fall straight back."]}}], "run_times": ["a search for paths on the learned potential PET-MAD-S 1.6 (101 atoms): 3,268 s on 16 vCPUs (AMD EPYC).", "r²SCAN relaxations and elastic bands in our DFT code, for a guest in a void, 16 runs (101 atoms): 32 to 163 s each on one H200.", "searches for saddles and their ends with a learned potential, and not DFT, 8 runs (101 atoms): 34 to 111 s each on one shared H100.", "r²SCAN relaxations and elastic bands in our DFT code, for a guest in a void (101 atoms): 56 s on one H100.", "searches for lower electronic states, and single points in r²SCAN, PBEsol and RPBE, in our DFT code (101 atoms): 198 s on one H100.", "searches for lower electronic states, and single points in r²SCAN, PBEsol and RPBE, in our DFT code, 8 runs (100 to 101 atoms): 46 to 165 s each on one H200.", "a search for paths on the learned potential PET-MAD-S 1.6, 2 runs (101 atoms): 856 to 1,043 s each on 4 vCPUs (AMD EPYC).", "r²SCAN relaxation of an element's crystal in our DFT code (1 atoms): 8 s on 8 vCPUs (AMD EPYC).", "PBEsol relaxation of an element's crystal in our DFT code (1 atoms): 6 s on 8 vCPUs (AMD EPYC).", "RPBE relaxation of an element's crystal in our DFT code (1 atoms): 7 s on 8 vCPUs (AMD EPYC)."]}